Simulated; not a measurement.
{"formula": "Al2GeO4F2", "space_group": "Pnma", "property": "point defect", "of": {"defect": "Al vacancy"}, "method": {"name": "DD-RSH-CAM supercell at one k-point, with the atoms held where r²SCAN left them after a search in PBEsol, and corrected for its size", "program": "VASP 6.6.1, with our DFT code for the band gap and the permittivities, and pydefect 0.10.1 for the correction"}, "notes": ["Charges from +3 to −3 were calculated, in a supercell of 72 atoms whose images lie 9.5 Å apart. There, at one mean-value k-point, away from Γ, VASP relaxed 68 defect structures with PBEsol, and then, with r²SCAN, the best at each charge that the defect held. A relaxation stops, often at its first step in the second functional, once it is predicted to gain under 4 meV more in the first or 8 meV in the second, and that gain is counted. One that runs out of steps may have up to 50 meV left. The size correction (after Kumagai and Oba) uses a static permittivity of 6.6 to 7.0 by axis.", "At a charge of −1 or above, the vacancy's holes can bond the anions around it in many ways. So further starting structures brought those anions together, or moved one towards the empty site. The most promising new structures, if any, were also relaxed in r²SCAN, and count where it finds them clearly lower. A still lower one isn't ruled out.", "Only the nearest neighbours are listed, so longer bonds may be left out.", "In our tests on nine oxides of Zn, Cd or main-group metals, DD-RSH-CAM's gap was always wider than the measured one, by 0.7 eV on average. So this gap may be too wide, and levels may lie nearer one edge or both than is given.", "The remaining notes are on the crystal's structure and ground state.", "The gap in r²SCAN is typically 20 to 30% too narrow, by our tests."], "caution": "Some of these results are doubtful; see the notes after them.", "values": {"host_band_gap_eV": 9.13, "stable_charges": null, "transition_levels": [{"charges": "+2/+1", "above_valence_band_eV": null, "below_conduction_band_eV": null}, {"charges": "+1/-2", "above_valence_band_eV": null, "below_conduction_band_eV": null}, {"charges": "-2/-3", "above_valence_band_eV": 5.08, "below_conduction_band_eV": 4.05}]}, "structure": {"cell": {"a": 8.988, "b": 8.529, "c": 4.758}, "sites": [["Al", "8d", 0.131, 0.082, 0.093], ["Ge", "4c", 0.4399, 0.25, 0.9003], ["O", "4c", 0.0345, 0.25, 0.2786], ["O", "4c", 0.2462, 0.25, 0.9563], ["O", "8d", 0.0088, 0.5838, 0.2063], ["F", "8d", 0.249, 0.5534, 0.8959]], "relaxed_in": "r²SCAN", "starting_structure": "a measured one from the Crystallography Open Database"}, "ground_state": {"method": "r²SCAN", "program": "our DFT code", "energy_above_hull_meV_per_atom": 0, "magnetic_order": "none"}, "notes_on_the_results": {"notes": ["VASP then ran DD-RSH-CAM on four of the defect's structures and on the perfect cell, with the atoms held. Those are the states that were stable in r²SCAN or might become so. The valence-band top is the perfect cell's highest level, moved by r²SCAN's step from its k-point to the true top, and the gap of 9.1 eV is DD-RSH-CAM's by our DFT code. DD-RSH-CAM's share of exact exchange falls from 100% at short range to 36% at long range, which is the inverse of the crystal's electronic permittivity, and is half way between at 0.3 Å.", "A hybrid can put a charge's structures and spins in another order than r²SCAN does, and tends to favour bonds between anions. So any other one that r²SCAN had relaxed was to be repeated too, if by r²SCAN's differences of energy it would come within 0.2 eV of being stable in DD-RSH-CAM, within 0.5 eV at a charge that DD-RSH-CAM hadn't yet run, or within 0.8 eV where it has more such bonds than r²SCAN's choice. That added five runs, at a charge of +2, +1, 0 and −1. By those, the charge of +2 comes out stable too. Five further states at a charge of +3, 0 and −1 were left out, since r²SCAN holds their carriers only loosely. One of them is probably stable all the same.", "As the Fermi level rises through the gap, the defect's charge seems to go from +2 to +1, then −2, then −3. (+2/+1) isn't settled, and came out 2.56 eV above the valence-band top and 6.57 eV below the conduction-band bottom. (+1/−2) isn't settled: at a charge of 0, its electron might trap itself in so polar a crystal, and no distortion that would trap it was calculated. The charge of +1 may not be stable at all, since the state at a charge of −1 may lie lower. The charge of −2 may not be stable at all, since the state at a charge of 0 may lie lower. (−2/−3) lies 5.08 eV above the valence-band top and 4.05 eV below the conduction-band bottom.", "Counting from the valence-band top, the study from r²SCAN's energies, in HSE06's gap of 6.5 eV, has (+1/−2) unsettled at 1.41 eV; (−2/−3) at 3.93 eV. That puts (−2/−3) 2.53 eV below HSE06's conduction-band bottom. That study's energy at a charge of −2 isn't plain r²SCAN's, whose self-interaction tends to spread a carrier. The trapped hole's energy is taken from its orbital, as calculated in the same structure without that carrier. Not all of that study's levels are settled.", "At a charge of −3, its 2 nearest F (at first 1.82 Å away) move about 0.15 Å outwards, and its 4 nearest O (at first 1.87 to 1.90 Å away) move about 0.2 Å outwards. At a charge of −2, with one unpaired electron and 89% of the atoms' spin on one O, its 2 nearest F (at first 1.82 Å away) move about 0.15 Å outwards, and its 4 nearest O (at first 1.87 to 1.90 Å away) move about 0.2 Å outwards. At a charge of +1, one O atom nearby moves 1.8 Å, into the empty site, and then has 2 O at 1.46 to 1.52 Å. At a charge of +2, with one unpaired electron and 90% of the atoms' spin on one O, one O atom nearby moves 1.5 Å towards the site, and then has 2 O at 1.47 Å.", "At a charge of +2, DD-RSH-CAM leaves a force of 2.7 eV/Å, net of any in the perfect cell, on an atom, so that state might gain up to some tenths of an eV by relaxing. With self-interaction taken out, the study in r²SCAN traps a hole 3.93 eV from the valence-band top, at a charge of −2. Methods can differ by half an eV or more on such a carrier, even on one structure.", "These further numbers aren't settled. By DD-RSH-CAM's own states, at +2, +1, −2 and −3, (+1/−2) lies 3.19 eV above the valence-band top."], "on_the_method": {"known_error": "This sort of defect wasn't checked systematically, but donors' levels deeper than 0.1 eV were 0.4 eV from measured ones on average, and anion vacancies' 0.2 eV."}}, "run_times": {"this_property": ["Our DFT code, r²SCAN DFPT permittivity and Born charges with their ground state (36 atoms, 24 k-points, further k-points of its own for the field's response): 22 s on 16 vCPUs (AMD EPYC).", "Our DFT code, RPA@r²SCAN dielectric matrix at one q-point with its ground state (36 atoms, 2 k-points, 1,521 empty bands, 150 eV screening cutoff): 56 s on 16 vCPUs (AMD EPYC).", "Our DFT code, DD-RSH-CAM single point (36 atoms, 16 k-points): 56 s on 16 vCPUs (AMD EPYC).", "Our DFT code, r²SCAN single point (36 atoms, 24 k-points): 13 s on 4 vCPUs (AMD EPYC).", "Our DFT code, HSE06 single point (36 atoms, 16 k-points): 64 s on 16 vCPUs (AMD EPYC).", "Our DFT code, r²SCAN single point with band energies (36 atoms, 54 k-points, bands at 4 k-points): 11 s on 16 vCPUs (AMD EPYC).", "Our DFT code, r²SCAN DFPT Γ-point phonons, permittivity and Born charges with their ground state (36 atoms, 24 k-points, further k-points of its own for the field's response): 81 s on 16 vCPUs (AMD EPYC).", "pydefect, finite-size charge corrections, 87 runs: 2 to 4 s each on 4 vCPUs, summing to 3.1 min.", "Its runs, timed or not, include those on the perfect crystal, and the semilocal search for the defect's structures."]}}